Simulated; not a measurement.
{"formula": "Sn5O6", "space_group": "P2_1/c", "property": "pair of antisites", "of": {"defect": "O and Sn on each other's sites", "ends_as": "another defect, in which an exchanged atom lies far from the site that it was given", "charge": 0}, "method": {"name": "r²SCAN+rVV10 supercell, relaxed in a fixed cell", "program": "dft", "known_error": "It wasn't checked against measurement; in our tests larger cells changed it by up to 0.52 eV, and may change it by more where the two atoms aren't neighbours or leave their sites."}, "notes": ["Two nearby atoms of unlike elements, from among O and Sn, were exchanged in a supercell of 88 atoms that repeats every 11.3 Å, and all atoms were relaxed in the fixed cell.", "Only the neutral defect was calculated, though in a crystal with a gap a charged one may cost less.", "An element's sites are numbered in the order in which the structure lists them.", "The values leave out spin–orbit coupling.", "The remaining notes are on the crystal's structure and ground state.", "The gap in r²SCAN+rVV10 is typically 20 to 30% too narrow, by our tests."], "caution": "Some of these results are doubtful; see the notes after them.", "values": {"energy_to_exchange_two_nearby_atoms_eV": 6.66}, "structure": {"cell": {"a": 13.536, "b": 4.845, "c": 5.771, "beta": 91.93}, "sites": [["Sn", "2a", 0, 0, 0], ["Sn", "4e", 0.1954, 0.0015, 0.345], ["Sn", "4e", 0.4009, -0.0014, 0.8217], ["O", "4e", 0.0578, 0.1981, 0.2908], ["O", "4e", 0.1386, 0.6808, 0.5363], ["O", "4e", 0.4573, 0.1853, 0.1266]], "relaxed_in": "r²SCAN+rVV10", "starting_structure": "a calculated one from the Materials Project"}, "ground_state": {"method": "r²SCAN+rVV10", "program": "dft", "energy_above_hull_meV_per_atom": 38, "magnetic_order": "none"}, "notes_on_the_results": {"notes": ["The cheapest pair that stays exchanged is O3–Sn3 (3.96 Å), whose exchange takes 6.66 eV.", "The exchanged Sn ends 1.5 Å and the exchanged O ends 1.1 Å from the site that it was given, so the energy is that of what the swap turns into, and not of a plain pair of antisites. The distances that shorten by 0.4 Å or more, to under 3.6 Å, are 1 O–Sn from 3.32 to 2.04 Å, 1 Sn–Sn from 3.76 to 2.95 Å, 2 O–Sn from 2.99 to 2.19 Å, 1 O–Sn from 3.96 to 2.34 Å, 1 O–O from 2.06 to 1.52 Å, 1 Sn–Sn from 3.69 to 3.29 Å and 12 more, which may include new bonds. In all, 2 O and 2 Sn move by 1.1 to 2.7 Å.", "The crystal's gap in r²SCAN+rVV10 is 1.74 eV, and the swap leaves 2.0 electrons in it, about 0.4 eV above the valence band.", "A learned potential (PET-OMat) gave DFT its first guesses, and looked for other minima only for other pairs. Also relaxed: O3–Sn3 (3.61 Å), 0.81 eV higher; O1–Sn3 (4.87 Å), 1.77 eV higher; O3–Sn2 (4.14 Å), 2.91 eV higher; O2–Sn1 (3.66 Å), 5.69 eV higher; O1–Sn1 (3.68 Å), 6.09 eV higher; O3–Sn1 (6.27 Å), 7.07 eV higher; another O3–Sn1 (6.27 Å), 7.07 eV higher. O3–Sn3 (2.06 Å), O3–Sn3 (2.10 Å), O2–Sn2 (2.07 Å), O2–Sn2 (2.11 Å), O3–Sn3 (2.13 Å), O1–Sn2 (2.11 Å), O2–Sn3 (3.90 Å), O3–Sn2 (3.91 Å), O2–Sn1 (2.07 Å), O1–Sn1 (2.06 Å), O2–Sn3 (4.16 Å), O2–Sn1 (3.89 Å), O3–Sn3 (3.59 Å), O1–Sn2 (3.54 Å), O2–Sn2 (3.56 Å) and O1–Sn2 (3.93 Å) don't count, since on relaxing one of the two atoms goes back to its own site, or to another site of its element, or a like atom takes the site that it left. But the exchange of O3–Sn3 (2.06 Å) then leaves another defect, with an atom of O 2.8 Å from the nearest O site. That takes only about 1.6 eV, on the relaxation's k-points and with no further check, so the crystal may disorder more easily than its swap suggests. Further pairs were relaxed only with that potential, which puts O2–Sn3 (5.74 Å), O2–Sn3 (5.73 Å) and O3–Sn1 (7.41 Å) higher, though it can misrank them, but can't rule out O3–Sn2 (5.58 Å), O3–Sn2 (5.09 Å), O3–Sn2 (4.94 Å) and 11 more. The relaxation kept any symmetry that the pair has, which may be all that stops its atoms from going back."]}, "run_times": {"this_property": ["The learned potential PET-OMat, relaxations of a supercell with an antisite pair, 2 runs (88 atoms): 3.3 min (17 defect positions) and 8.8 min (24 defect positions) on 16 vCPUs.", "r²SCAN+rVV10 relaxation in a fixed cell, 25 runs (88 atoms, 5 k-points): from 43 s (6 steps) to 4.3 min (36 steps) on 16 vCPUs, summing to 51 min.", "r²SCAN+rVV10 single point, 49 runs: from 7 s (22 atoms, 48 k-points) to 2.6 min (88 atoms, 5 k-points, spin-polarised) on 16 vCPUs, summing to 39 min.", "r²SCAN+rVV10 single point (22 atoms, 20 k-points): 17 s on 4 vCPUs (Intel Xeon).", "Together these used 27 vCPU-hours.", "Its runs, timed or not, include those on the perfect crystal."]}}